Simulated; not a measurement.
{"what": "The least recoil energy that knocks SiCl₃ off a surface, as in sputtering and in the ion step of plasma atomic layer etching", "surface": "Si(100)-(2×1), with one H on each dimer atom, then modified (added HCl: 6 in the cell, or 5.1 per nm²)", "kick": "It's given to the group SiCl₃, led by its Si, along the outward normal. All its atoms get the same velocity, whereas a real collision usually hits one. Of a recoil of the Si alone, only 21% would be the motion of the group as a whole, so its threshold could be quite different.", "series": "Other records change the material, its ending, the modifier, its coverage, the kicked atoms or the angle.", "method": "Born–Oppenheimer molecular dynamics in plane-wave PAW DFT, with r²SCAN in VASP, a cutoff of 400 eV and no dipole correction. It has a shifted 2×2 mesh, Gaussian smearing of 0.08 eV, whose free energy it follows, and the PAW files Cl, H and Si.", "search": "The kicked atoms are given one common velocity, and the rest start still, at 0 K. Velocity Verlet moves them on VASP's forces, with no thermostat and a time step that keeps each move under about 0.1 Å. As bonds stretch, the electrons are solved again from spin-polarised starts, and a lower state is taken. A trial near the threshold then goes back to about where that state became the lower. The energy that it still gains is added to the outward motion of the kicked atoms and their ligands. A trial ends once the leading atom has turned back, or has come clear, with whatever it carries, by 2.5 Å more than the covalent radii's sum and at least 4 Å, or by 0.8 Å less once it's over the whole slab and pulled by under 0.2 eV/Å. One that does neither in 1.6 ps or 700 steps, or that nears the slab's next image, counts as not leaving. One that is clear counts as leaving if it has energy to spare. That is its kinetic energy along the normal, less the binding that remains and the numerical drift of the total energy, of which a hot molecule, or one with atoms that weren't kicked, is charged only its rise's share. The binding comes from the slab and the fragment calculated apart, each neutral and as it stands. Kicks are tried until one that takes it off and one that doesn't lie within 6%. That assumes that a stronger kick never does less, which can fail where the atom runs into others or can take them with it. Where that seemed likely, a weaker kick was tried too.", "limits": "This is one site and one direction, and counts only the first flight. What leaves is taken to be neutral, and the electrons stay in their lowest state that was found. Their total spin is free to change, which a real flight may be too quick for, and would then cost more. There are no vibrations, which would spread the threshold, and no spin–orbit coupling, which would lower it for a heavy open-shell atom. It isn't the ion energy at which sputtering begins, since an ion passes on only part of its energy, and that has to be turned outwards.", "check_against_measurements": "Three thresholds in r²SCAN were checked against electron-beam damage. A threshold's largest part is the energy to free an atom, which was checked by 24 elements' cohesive energies, without zero-point or spin–orbit terms. In r²SCAN those are a mean of 0.36 eV (6%) off, and the differences between elements 0.51 eV (25%), of which 94% have the right sign. The three thresholds meet the marks that were set beforehand, but those differences miss theirs, of 20%, so a comparison between elemental solids is rough. Si's own cohesive energy is 4.67 eV, 0.2% over its sublimation enthalpy at 298 K (CODATA, 1989). Its bonds to other elements weren't checked.", "slab": "Cl₆H₃₀Si₅₆, over 118 Å². The slab was cut from the bulk crystal, with 7 atomic layers and an H-capped back. The lowest 2 layers and their H are held. Of the surface before its modification: This is the flat monohydride, whereas a wafer that was last cleaned in HF is rougher and richer in H. The modified layer is the lowest, in r²SCAN+rVV10 in our DFT code, of those that learned potentials proposed after 11,520 trial structures. A plasma leaves a layer that is less ordered, and often thicker. Its lattice is r²SCAN+rVV10's, from our DFT code. Its free atoms were relaxed in r²SCAN in VASP, to a largest force of 0.04 eV/Å.", "threshold_in_r²SCAN": {"eV": 4.33, "between_eV": [4.173, 4.402], "found": "where the spare energy vanishes, by interpolation", "the_Si_leaves_just_above_it_as": "SiCl₃", "ratio_to_the_frozen_removal_energy": 1.48}, "the_kicked_atoms": {"about": "In r²SCAN, before the kick. Bonds are judged by distance, up to 1.25 times the covalent radii's sum, but none is counted between a compound's cations, and only one for an H on a non-metal. Bader's charges scatter by about 0.1 e between like atoms, and divide a bond between the host's own atoms unreliably.", "kicked_mass_Da": 134.4, "depth_of_the_Si_under_the_highest_atom_Å": 1.07, "bonds_to_the_rest_Å": {"Si–Si": [2.34]}, "bonds_within_the_group_Å": {"Si–Cl": [2.04, 2.04, 2.05]}, "Bader_charges_e": {"the_kicked_Si": 1.86, "the_whole_group": -0.34, "mean_of_the_atoms_that_hold_it": {"Si": 0.85}}, "the_slab's_gap_on_these_k_points_eV": 1.92}, "frozen_removal_energy": {"about": "The energy to take the kicked atoms far away with every atom frozen, theirs and the slab's, as single points on the r²SCAN structure. The slab and the free atoms are each neutral, and each the lowest that a few starting spins led to. The other methods start from r²SCAN's electronic states, and only rVV10 has long-range dispersion. Nothing relaxes, so it's more than a desorption energy.", "eV": {"r²SCAN": 2.93, "r²SCAN+rVV10": 3.27, "PBEsol": 3.01, "RPBE": 2.35, "HSE06": 2.85}, "the_methods": "agree that it costs energy", "spread_eV": 0.92, "spread_%_of_r²SCAN's": 31.5, "moments_in_r²SCAN_μB": {"free SiCl₃": 1, "the slab that is left": 1.0}}, "trials_in_r²SCAN": [{"kick_eV": 4.173, "outcome": "SiCl₃ comes clear, but would fall back", "after_fs": 212, "steps_calculated": 101, "highest_rise_of_the_group's_centre_Å": 2.37, "kinetic_energy_along_the_normal_eV": 0.03, "binding_that_remains_eV": 0.12, "spare_eV": -0.09, "gained_by_changes_of_spin_state_eV": 0.03, "drift_of_the_total_energy_%_of_the_kick": 0.1}, {"kick_eV": 4.402, "outcome": "SiCl₃ leaves", "after_fs": 199, "steps_calculated": 95, "highest_rise_of_the_group's_centre_Å": 2.53, "kinetic_energy_along_the_normal_eV": 0.13, "binding_that_remains_eV": 0.09, "spare_eV": 0.04, "gained_by_changes_of_spin_state_eV": 0.02, "drift_of_the_total_energy_%_of_the_kick": -0.2}], "the_slowest_flight_that_left": {"about": "In r²SCAN, after the kick of 4.402 eV. The rise, the kinetic energy and the pull are along the normal, for the centre of mass of the kicked atoms with any ligands that hung on them, less any that have broken away. Their moment is that within the PAW spheres, which hold only part of it.", "columns": ["fs", "rise_Å", "kinetic_energy_eV", "the_cell's_potential_energy_eV", "pull_back_eV_per_Å", "moment_μB"], "rows": [[20.59, 0.5, 3.76, 0.51, 1.93, 0.0], [44.79, 1.02, 2.69, 1.3, 2.11, 0.0], [73.39, 1.52, 1.63, 2.32, 2.13, 0.0], [112.99, 2.01, 0.64, 3.39, 1.83, 0.0], [194.39, 2.51, 0.14, 3.29, 0.24, 0.52]], "hardest_pull_eV_per_Å": 2.15, "at_a_rise_of_Å": 1.45, "as_SiCl₃_comes_clear": {"angle_from_the_normal_deg": 19, "kinetic_energy_of_its_sideways_motion_eV": 0.02, "kinetic_energy_of_its_rotation_and_vibration_eV": 0.05, "kinetic_energy_of_the_slab_eV": 0.94, "largest_move_of_an_atom_of_the_slab_Å": 0.86}}, "tests_of_the_method": {"The frozen removal energy in r²SCAN on a Γ-centred 3×3 mesh": {"eV": 2.93, "difference_eV": 0.0, "difference_%": 0.0}}, "structure": {"about": "In Å, with atoms counted from 0.", "cell": [[10.872, 0.0, 0.0], [0.0, 10.872, 0.0], [0.0, 0.0, 26.3]], "symbols": ["Si", "Si", "Si", "Si", "Si", "Si", "Si", "Si", "Si", "Si", "Si", "Si", "Si", "Si", "Si", "Si", "H", "H", "H", "H", "H", "H", "H", "H", "H", "H", "H", "H", "H", "H", "H", "H", "Si", "Si", "Si", "Si", "Si", "Si", "Si", "Si", "Si", "Si", "Si", "Si", "Si", "Si", "Si", "Si", "Si", "Si", "Si", "Si", "Si", "Si", "Si", "Si", "Si", "Si", "Si", "Si", "Si", "Si", "Si", "Si", "Si", "Si", "H", "H", "H", "H", "Cl", "Cl", "H", "H", "Cl", "H", "Si", "Si", "Si", "Si", "H", "Si", "Si", "H", "Cl", "Cl", "H", "H", "H", "H", "Cl", "H"], "positions": [[5.436, 5.436, 2.928], [8.154, 8.154, 2.928], [5.436, 0.0, 2.928], [8.154, 2.718, 2.928], [0.0, 5.436, 2.928], [2.718, 8.154, 2.928], [0.0, 0.0, 2.928], [2.718, 2.718, 2.928], [9.513, 6.795, 4.287], [1.359, 9.513, 4.287], [9.513, 1.359, 4.287], [1.359, 4.077, 4.287], [4.077, 6.795, 4.287], [6.795, 9.513, 4.287], [4.077, 1.359, 4.287], [6.795, 4.077, 4.287], [4.63, 4.63, 2.006], [6.242, 6.242, 2.006], [7.348, 7.348, 2.006], [8.959, 8.959, 2.006], [4.632, 10.068, 2.0], [6.239, 0.804, 2.0], [7.35, 1.914, 2.0], [8.957, 3.522, 2.0], [0.804, 6.239, 2.0], [10.068, 4.632, 2.0], [3.522, 8.957, 2.0], [1.914, 7.35, 2.0], [0.806, 0.806, 2.006], [10.066, 10.066, 2.006], [1.912, 1.912, 2.006], [3.524, 3.524, 2.006], [8.147, 5.436, 5.639], [0.004, 8.155, 5.648], [8.148, 0.006, 5.674], [10.892, 2.697, 5.61], [1.347, 6.791, 7.023], [4.079, 9.519, 7.0], [1.361, 1.37, 7.009], [4.103, 4.07, 7.045], [-0.039, 5.395, 8.329], [2.747, 8.139, 8.359], [4.111, 6.78, 9.738], [6.796, 9.461, 9.709], [4.04, 1.317, 9.746], [7.324, 4.58, 9.612], [2.462, 5.674, 10.996], [5.588, 8.004, 11.076], [13.586, 0.005, 5.648], [5.436, 2.716, 5.654], [13.596, -5.443, 5.671], [16.285, -2.694, 5.61], [6.789, 1.384, 7.05], [9.537, 4.036, 6.935], [6.751, -4.045, 6.946], [9.516, -1.373, 7.024], [5.431, -0.01, 8.387], [8.196, 2.753, 8.378], [5.494, -5.422, 8.374], [8.133, -2.765, 8.341], [12.187, 4.073, 9.723], [9.032, -4.577, 9.553], [12.242, -1.37, 9.675], [8.018, 0.091, 11.019], [10.658, 2.931, 11.081], [6.765, -6.563, 11.88], [6.97, 1.028, 11.512], [1.446, 6.736, 11.26], [6.597, 7.06, 11.622], [9.398, -4.208, 10.951], [7.319, -1.621, 14.097], [4.004, 6.197, 14.272], [5.358, -6.123, 12.012], [6.867, -7.954, 12.367], [0.903, 5.101, 14.064], [7.619, -5.697, 12.724], [0.006, 0.008, 8.367], [2.717, 2.714, 8.395], [2.628, 0.003, 11.089], [2.759, 4.975, 13.207], [4.896, 2.201, 10.593], [9.53, 1.367, 9.749], [8.804, -0.629, 13.102], [3.4, -0.771, 12.09], [9.262, 1.041, 14.19], [3.385, 3.043, 13.446], [4.92, 8.667, 12.214], [9.637, 3.936, 11.493], [1.7, 0.882, 11.833], [11.262, 2.392, 12.317], [10.442, -1.844, 13.114], [11.312, -2.244, 10.439]], "held_atoms": [0, 1, 2, 3, 4, 5, 6, 7, 8, 9, 10, 11, 12, 13, 14, 15, 16, 17, 18, 19, 20, 21, 22, 23, 24, 25, 26, 27, 28, 29, 30, 31], "kicked_atoms": [79, 71, 74, 85], "direction_of_the_kick": [0, 0, 1], "moves_of_over_0.2_Å_by_the_end_of_the_trial_at_4.402_eV": {"Si 40": [-0.02, -0.04, 0.21], "Si 42": [0.0, 0.05, 0.24], "Si 46": [0.1, -0.11, 0.16], "Si 47": [0.05, 0.03, 0.23], "Si 60": [-0.05, -0.06, 0.26], "Si 64": [-0.04, -0.13, 0.23], "Si 65": [0.14, -0.09, 0.19], "H 67": [0.26, -0.31, 0.76], "H 68": [0.04, 0.01, 0.2], "Cl 71": [0.05, 0.3, 2.22], "H 72": [0.13, -0.2, 0.33], "H 73": [0.29, -0.08, 0.15], "Cl 74": [-0.02, 0.26, 2.33], "Si 79": [0.06, 0.06, 2.49], "Cl 85": [0.02, 0.17, 3.06], "H 86": [0.11, 0.07, 0.23], "H 87": [-0.02, -0.14, 0.3], "H 88": [0.17, 0.02, 0.17], "H 89": [-0.03, -0.21, 0.19]}}, "run_times": ["r²SCAN relaxation in VASP (92 atoms): 372 s on 32 vCPUs (AMD EPYC).", "single point in VASP (r²SCAN), 6 runs (88 to 92 atoms): 101 to 346 s each on 32 vCPUs (AMD EPYC, Intel Xeon).", "single points of a free atom or molecule in VASP, in several spin states (r²SCAN), 3 runs (4 atoms): 61 to 68 s each on 16 vCPUs (AMD EPYC).", "a leg of a r²SCAN trajectory in VASP, 6 runs (92 atoms): 323 to 4,586 s each on 32 vCPUs (AMD EPYC, Intel Xeon).", "single points in VASP (r²SCAN, r²SCAN+rVV10, PBEsol, RPBE), 2 runs (88 to 92 atoms): 247 to 285 s each on 32 vCPUs (AMD EPYC).", "single points of a free atom or molecule in VASP, in several spin states (r²SCAN, r²SCAN+rVV10, PBEsol, RPBE) (4 atoms): 73 s on 16 vCPUs (AMD EPYC).", "r²SCAN single point in VASP, with Bader's charges by critic2 (92 atoms): 86 s on 32 vCPUs (AMD EPYC).", "single points in VASP (r²SCAN, HSE06), 2 runs (88 to 92 atoms): 729 to 1,655 s each on 32 vCPUs (AMD EPYC).", "single points of a free atom or molecule in VASP, in several spin states (r²SCAN, HSE06) (4 atoms): 105 s on 16 vCPUs (AMD EPYC)."]}